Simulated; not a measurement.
{"formula": "BaMgTe2", "space_group": "Pnma", "property": "point defect", "of": {"defect": "N on Te's site", "site": ["Te", "4c", 0.1259, 0.25, 0.7535]}, "method": {"name": "r²SCAN+rVV10 supercell at one k-point, searched from several starting structures in PBEsol, corrected for its size, and set against HSE06's band edges", "program": "VASP 6.6.1, with our DFT code for the band edges and the permittivity, and pydefect 0.10.1 for the correction", "known_error": "Twenty-four acceptors' levels were 0.26 eV from measured ones on average, and mostly too deep, and localised holes were up to 0.8 eV too deep; formation energies were 0.5 eV off for Schottky and Frenkel pairs, nearly all in halides, and a like calculation of neutral oxygen vacancies was 0.8 eV off."}, "notes": ["Charges from +1 to −1 were calculated, in a supercell of 64 atoms whose images lie 12.2 Å apart. There, at one mean-value k-point, away from Γ, VASP relaxed eleven defect structures with PBEsol, and then, with r²SCAN+rVV10, the best at each charge that the defect held. A relaxation stops, often at its first step in the second functional, once it is predicted to gain under 4 meV more in the first or 8 meV in the second, and that gain is counted. One that runs out of steps may have up to 50 meV left. The size correction (after Kumagai and Oba) uses a static permittivity of 11 to 25 by axis. Of two sites it is on the one that is lowest at a charge of −1, by 0.15 eV in PBEsol. Its other charges were started only there, and on another site its levels may differ.", "N₂ is taken as no richer than at 1000 K and 1 bar, and all else is at 0 K.", "The remaining notes are on the crystal's structure and ground state.", "The gap in r²SCAN+rVV10 is typically 20 to 30% too narrow, by our tests.", "With spin–orbit coupling a gap in r²SCAN+rVV10 is usually too narrow, so it needn't be nearer the real one than the gap without."], "caution": "Some of these results are doubtful; see the notes after them.", "values": {"host_band_gap_eV": 1.95, "stable_charges": [1, 0, -1], "transition_levels": [{"charges": "+1/0", "above_valence_band_eV": null, "below_conduction_band_eV": null}, {"charges": "0/-1", "above_valence_band_eV": 0.42, "below_conduction_band_eV": 1.53, "kind": "hole localised at the defect"}], "formation_energy_with_fermi_level_at_valence_band_top_eV": {"+1": 2.66, "0": 2.79, "-1": 3.21}, "formation_energy_with_fermi_level_in_mid_gap_eV": 2.23, "growth_for_these_energies": {"favours_the_defect": "most", "chemical_potentials_from_elements_at_0_K_eV": {"N": -1.03, "Te": -1.14}, "in_equilibrium_with": ["the phases into which the crystal would decompose, in its place", "N₂ gas at 1000 K and 1 bar", "solid MgTe from the Materials Project", "solid Mg₃N₂ from the Materials Project"]}, "unpaired_electrons": {"+1": 0, "0": 1, "-1": 0}, "capture_of_a_carrier": {"charge_before": 0, "captures": "electron", "zero_phonon_line_eV": 1.53, "relaxation_energy_eV": 0.54, "mean_phonon_energy_meV": 25, "huang_rhys_factor": 22.0, "classical_barrier_to_nonradiative_capture_eV": 0.45, "emission_peak_if_radiative_eV": 0.99, "emission_width_at_300_K_eV": 0.41}}, "structure": {"cell": {"a": 8.009, "b": 4.632, "c": 14.987}, "sites": [["Ba", "4c", 0.1248, 0.25, 0.1408], ["Mg", "4c", 0.4112, 0.25, 0.8927], ["Te", "4c", 0.1259, 0.25, 0.7535], ["Te", "4c", 0.2201, 0.25, 0.4765]], "relaxed_in": "r²SCAN+rVV10", "starting_structure": "a calculated one from the Alexandria database"}, "ground_state": {"method": "r²SCAN+rVV10", "program": "our DFT code", "energy_above_hull_meV_per_atom": 37, "magnetic_order": "none"}, "notes_on_the_results": {"notes": ["Aligned by the mean electrostatic potential, HSE06's valence-band top lies 0.27 eV below r²SCAN+rVV10's, and its conduction-band bottom 0.14 eV above r²SCAN+rVV10's, whose gap is 1.55 eV with the supercell's settings. These values leave out spin–orbit coupling, which narrows the ground state's gap by 0.12 eV. Unless it is said below, a deep level stays put while those edges move, so its depth changes by that edge's shift.", "The level (+1/0) isn't settled, since if the localised hole comes out too deep, it comes out too near the valence band. The crossing (+1/−1) doesn't depend on that, and lies 0.27 eV above the valence-band top. At the level (0/−1) the hole is localised on a single N (one with 2 Ba and 2 Mg neighbours). Its energy is taken from the orbital that it empties, in the distorted cell with that orbital filled, since r²SCAN would spread it out, and moves with the valence-band top from r²SCAN to HSE06.", "At a charge of −1, it has 2 Mg at 2.00 Å and 2 Ba at 2.77 Å, where Te had 2 Mg at 2.79 to 3.09 Å and 4 Ba at 3.45 to 3.49 Å (of which 2 Ba are now 3.71 to 3.74 Å away), and lies 0.5 Å off the site, and one Mg atom has moved 1.4 Å towards the defect's site. At a charge of +1, it has 1 Mg at 2.02 Å, 1 Te at 2.13 Å and 2 Ba at 2.62 Å, where Te had 2 Mg at 2.79 to 3.09 Å and 4 Ba at 3.45 to 3.49 Å (of which 2 Ba are now 5.38 Å away and 1 Mg is now 5.09 Å away), and lies 2.4 Å off the site. At a charge of 0 the defect has the localised hole. 60% of its orbital is on one N, with 19% in all on two Te nearby. The N's 2 bonds to Mg, of 2.00 Å, lengthen by 0.06 Å, and its 2 bonds to Ba, of 2.77 Å, lengthen by 0.25 Å. Farther out, one Mg at 7.03 Å moves most, by 0.34 Å outwards.", "These energies put the crystal 37 meV per atom above its competing phases of other formulas, so it is taken as level with them, which narrows the chemical potentials' range or fixes them.", "At a charge of 0 the defect can capture an electron from the conduction-band bottom, which frees 1.53 eV. The atoms then move, by 6.0 amu^½ Å in mass-weighted distance, and give 0.54 eV to phonons, so the emission peaks at 0.99 eV. Of that relaxation, 0.17 eV is the correction for the cell's size, mostly for the ions' polarisation beyond it. The motion and its forces are only those within the cell. By the forces that set off that motion, the phonons' mean energy is 25 meV, and so the Huang–Rhys factor is 22. That makes the band 0.27 eV wide at half its height in the cold, and 0.41 eV at 300 K. The two states' parabolas cross 0.45 eV up, which is the classical barrier to capture without light. Any error in HSE06's gap passes into these energies. Stiff modes rule the phonons' mean energy, so the Huang–Rhys factor is a lower bound. In our tests in GaN, this method's emission peaks were 0.15 to 0.9 eV too low.", "By this method a hole also traps itself in the perfect crystal, by 0.23 eV, so no more than the rest of its depth binds it to the defect.", "These numbers aren't settled, and are only for information. Counted from the valence-band top, the runs put the level (+1/0) at 0.12 eV.", "The charge 0 is stable by only 0.15 eV, which is within this method's error, so it may not be stable at all. At a charge of +1 it has moved so far that it is really an interstitial beside a vacancy. Only the nearest neighbours are listed, so longer bonds may be left out."]}, "run_times": {"this_property": ["Our DFT code, r²SCAN single point, 2 runs (16 atoms): 25 s (24 k-points) and 34 s (72 k-points) on 4 vCPUs (Intel Xeon).", "Our DFT code, r²SCAN single point with band energies (16 atoms, 24 k-points, bands at 86 k-points): 40 s on 4 vCPUs (Intel Xeon 6975P-C).", "Our DFT code, r²SCAN single point with band energies (16 atoms, 24 k-points, bands at 7 k-points): 5 s on 16 vCPUs (AMD EPYC).", "Our DFT code, HSE06 single point (16 atoms, 30 k-points): 90 s on 32 vCPUs (AMD EPYC).", "Our DFT code, r²SCAN single point with band energies (16 atoms, 32 k-points, bands at 4 k-points): 21 s on 4 vCPUs (AMD EPYC).", "Our DFT code, r²SCAN DFPT Γ-point phonons, permittivity and Born charges with their ground state (16 atoms, 30 k-points, further k-points of its own for the field's response): 86 s on 16 vCPUs (AMD EPYC).", "pydefect, finite-size charge corrections, 16 runs: 2 to 5 s each on 4 vCPUs, summing to 43 s.", "Its runs, timed or not, include those on the perfect crystal, and any on an element, but not those behind its hull of competing phases."]}}